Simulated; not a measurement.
{"formula": "Ti2FeRh2CuAl2", "space_group": "P-4m2", "property": "plasma frequency and Fermi velocity", "method": {"name": "r²SCAN", "program": "The DFT code and BoltzTraP2 26.3.1", "known_error": "In our tests on 28 metals, its plasma frequencies missed the measured ones by 13% in the median and were mostly too high, most of all in the magnets Fe and FeSn, at 1.7 and 2.6 times the measured."}, "notes": ["BoltzTraP2 interpolated the bands from 245 irreducible k-points. The sums over the Fermi surface are at 300 K, without spin–orbit coupling. The plasma frequency is Drude's, unscreened. All electrons are taken to have one mean free path λ, which isn't calculated. Correlations that make electrons heavier are left out.", "These are the figures of the magnetic order that is given, and can change much with that order.", "The remaining notes are on the crystal's structure and ground state.", "r²SCAN puts the magnetic metals Cr, Fe and Co too low in energy beside many of their compounds, so one that has been made can seem unstable, most of all where that element is among its competing phases.", "r²SCAN can give a metal moments that are too large, or that the real one lacks, and can choose the wrong order."], "structure": {"cell": {"a": 4.24, "c": 6.038}, "sites": [["Ti", "2g", 0, 0.5, 0.2414], ["Fe", "1a", 0, 0, 0], ["Rh", "1b", 0.5, 0.5, 0], ["Rh", "1d", 0, 0, 0.5], ["Cu", "1c", 0.5, 0.5, 0.5], ["Al", "2g", 0, 0.5, 0.7509]], "relaxed_in": "r²SCAN", "starting_structure": "a calculated one from the Open Quantum Materials Database"}, "values": {"plasma_frequency_eV": 3.53, "rms_fermi_velocity_1e5_m_per_s": 3.72, "resistivity_times_mean_free_path_1e-16_ohm_m2": 14.9, "lowest_plasma_frequency_eV": 3.46, "highest_plasma_frequency_eV": 3.57, "resistivity_times_mean_free_path_along_best_axis_1e-16_ohm_m2": 14.8, "resistivity_times_mean_free_path_along_worst_axis_1e-16_ohm_m2": 15.3}, "ground_state": {"method": "r²SCAN", "program": "dft", "energy_above_hull_meV_per_atom": 12, "magnetic_order": "antiferromagnetic"}, "notes_on_the_results": {"notes": ["The plasma frequency is 3.57 eV in the ab plane and 3.46 along c, with a root mean square of 3.53. On their own k-mesh, these sums have 0.47 states per eV and atom at the Fermi level.", "The resistivity times λ is 14.8 × 10⁻¹⁶ Ω m² in the ab plane and 15.3 along c, with a harmonic mean of 14.9."]}, "run_times": {"this_property": ["r²SCAN single point with band energies, 5 runs (16 atoms, 400 k-points, spin-polarised): from 40 s (bands at 45 k-points) to 1.8 min (bands at 320 k-points) on 16 vCPUs (AMD EPYC), summing to 6.2 min.", "BoltzTraP2, band interpolation and Boltzmann transport, 3 runs (16 atoms, 14 bands): from 5 s (45 irreducible k-points) to 6 s (245 irreducible k-points) on 4 vCPUs (AMD EPYC), summing to 16 s.", "Together these used 1.7 vCPU-hours."]}}